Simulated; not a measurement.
{"formula": "BaLaAuSeS2", "space_group": "Cmcm", "property": "point defect", "of": {"defect": "Se vacancy"}, "method": {"name": "DD-RSH-CAM supercell at one k-point, with the atoms held where r²SCAN+rVV10 left them after a search in PBEsol, and corrected for its size", "program": "VASP 6.6.1, with our DFT code for the band gap and the permittivities, and pydefect 0.10.1 for the correction", "known_error": "Seven anion vacancies' levels were 0.2 eV from measured ones on average."}, "notes": ["Charges from +2 to −2 were calculated, in a supercell of 60 atoms whose images lie 10.9 Å apart. There, at one mean-value k-point, away from Γ, VASP relaxed eleven defect structures with PBEsol, and then, with r²SCAN+rVV10, the best at each charge that the defect held. A relaxation stops, often at its first step in the second functional, once it is predicted to gain under 4 meV more in the first or 8 meV in the second, and that gain is counted. One that runs out of steps may have up to 50 meV left. The size correction (after Kumagai and Oba) uses a static permittivity of 12.2 to 19.1 by axis.", "The remaining notes are on the crystal's structure and ground state.", "The gap in r²SCAN+rVV10 is typically 20 to 30% too narrow, by our tests."], "structure": {"cell": {"a": 4.231, "b": 13.939, "c": 10.941}, "sites": [["Ba", "4c", 0, 0.2414, 0.25], ["La", "4a", 0, 0, 0], ["Au", "4c", 0, 0.5334, 0.25], ["Se", "4c", 0, 0.9139, 0.25], ["S", "8f", 0, 0.3636, 0.5637]], "relaxed_in": "r²SCAN+rVV10", "starting_structure": "a calculated one from the Open Quantum Materials Database"}, "values": {"host_band_gap_eV": 2.71, "stable_charges": [2, 0, -2], "further_charges_may_be_stable": true, "transition_levels": [{"charges": "+2/0", "above_valence_band_eV": 0.91, "below_conduction_band_eV": 1.8}, {"charges": "0/-2", "above_valence_band_eV": 2.63, "below_conduction_band_eV": 0.08}]}, "ground_state": {"method": "r²SCAN+rVV10", "program": "our DFT code", "energy_above_hull_meV_per_atom": 44, "magnetic_order": "none"}, "notes_on_the_results": {"notes": ["VASP then ran DD-RSH-CAM on five of the defect's structures and on the perfect cell, with the atoms held. Those are the states that were stable in r²SCAN or might become so, and the hybrid hasn't tested any other charge. The valence-band top is the perfect cell's highest level, moved by r²SCAN's step from its k-point to the true top, and the gap of 2.7 eV is DD-RSH-CAM's by our DFT code. These values leave out spin–orbit coupling, which narrows the ground state's gap by 0.02 eV. DD-RSH-CAM's share of exact exchange falls from 100% at short range to 16% at long range, which is the inverse of the crystal's electronic permittivity, and is half way between at 0.4 Å. Where a band edge is made of d levels whose shell isn't full, DD-RSH-CAM's gap can be far too wide: by 1 to 3 eV in the monoxides from MnO to NiO (Liu et al., 2020, J. Phys.: Condens. Matter 32, 015502). In our tests it is 0.7 eV too wide in TiO₂, whose shell is empty, and in LiCoO₂, whose cobalt has no moment, it is 6.5 eV where HSE06 gives 4.2.", "As the Fermi level rises through the gap, the defect's charge goes from +2 to 0, then −2. (+2/0) lies 0.91 eV above the valence-band top and 1.80 eV below the conduction-band bottom. It takes more than one electron at once (negative U), and there the charge +1 lies 0.27 eV higher. (0/−2) lies 2.63 eV above the valence-band top and 0.08 eV below the conduction-band bottom. It takes more than one electron at once, but there the charge −1 lies 0.05 eV higher, so near that a negative U isn't shown.", "Counting from the valence-band top, the study from r²SCAN+rVV10's energies, in HSE06's gap of 2.4 eV, has (+2/0) at 0.52 eV; (0/−2) at 2.09 eV. That puts (+2/0) 1.91 eV and (0/−2) 0.34 eV below HSE06's conduction-band bottom.", "At a charge of +2, its 2 nearest Au (at first 2.69 Å away) move about 0.2 Å outwards, its 2 nearest La (at first 2.99 Å away) move about 0.1 Å outwards, and its 2 nearest Ba (at first 3.20 Å away) move about 0.1 Å outwards. At a charge of 0, its 2 nearest Au (at first 2.69 Å away) move about 0.85 Å inwards, its 2 nearest La (at first 2.99 Å away) move about 0.05 Å outwards, and its 2 nearest Ba (at first 3.20 Å away) move about 0.05 Å inwards. At a charge of −2, its 2 nearest Au (at first 2.69 Å away) move about 0.75 Å inwards, its 2 nearest La (at first 2.99 Å away) move about 0.15 Å inwards, and its 2 nearest Ba (at first 3.20 Å away) move about 0.15 Å inwards.", "Much of the conduction-band bottom lies on La, whose 4f levels r²SCAN+rVV10 misplaces, so the defect's levels are less sure than usual. That near the conduction-band bottom, and at so high a charge, (0/−2) may not lie in the gap at all, given the error of the correction for the cell's size."]}, "run_times": {"this_property": ["Our DFT code, r²SCAN DFPT permittivity and Born charges with their ground state (12 atoms, 81 k-points, further k-points of its own for the field's response): 28 s on 16 vCPUs (AMD EPYC).", "Our DFT code, RPA@r²SCAN dielectric matrix at one q-point with its ground state (12 atoms, 3 k-points, 1,346 empty bands, 150 eV screening cutoff): 29 s on 16 vCPUs (AMD EPYC).", "Our DFT code, DD-RSH-CAM single point (12 atoms, 48 k-points): 2.3 min on 16 vCPUs (AMD EPYC).", "Our DFT code, DD-RSH-CAM's screened stand-in single point with band energies (12 atoms, 48 k-points, bands at 2 k-points): 2.6 min on 16 vCPUs (AMD EPYC).", "Our DFT code, r²SCAN single point, 2 runs (12 atoms): 14 s (48 k-points) and 22 s (144 k-points) on 4 vCPUs (AMD EPYC).", "Our DFT code, r²SCAN single point with band energies (12 atoms, 48 k-points, bands at 52 k-points): 9 s on 16 vCPUs (AMD EPYC).", "Our DFT code, r²SCAN single point with band energies, 2 runs (12 atoms, 48 k-points, bands at 8 k-points): 10 to 19 s each on 4 vCPUs (AMD EPYC).", "Our DFT code, HSE06 single point with band energies (12 atoms, 48 k-points, bands at 2 k-points): 3.4 min on 16 vCPUs (AMD EPYC).", "Our DFT code, r²SCAN single point with band energies (12 atoms, 81 k-points, bands at 4 k-points): 12 s on 4 vCPUs (AMD EPYC).", "Our DFT code, r²SCAN DFPT Γ-point phonons, permittivity and Born charges with their ground state (12 atoms, 81 k-points, further k-points of its own for the field's response): 57 s on 16 vCPUs (AMD EPYC).", "pydefect, finite-size charge corrections, 17 runs: 2 to 4 s each on 4 vCPUs, summing to 39 s.", "Its runs, timed or not, include those on the perfect crystal, and the semilocal search for the defect's structures."]}}